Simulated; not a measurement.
{"formula": "TlBi4F13", "space_group": "I-4", "property": "Bader charges", "method": {"name": "r²SCAN, with Bader's analysis of the density", "program": "our DFT code", "known_error": "In our tests on over 100 crystals, our DFT code's and VASP's mean charges of an element differed by 0.01 e in the median, and by about 0.3 e at most, in perchlorates, where our DFT code's match a calculation with all the electrons."}, "notes": ["A Bader charge is not an oxidation state: in a salt it's usually smaller, and in an alloy it also counts how the atoms share the space.", "Our own script averages the atoms' charges, and gives any maximum of the density on a bond between two like atoms of a non-metal or metalloid to those atoms.", "The values leave out spin–orbit coupling.", "The remaining notes are on the crystal's structure and ground state.", "Without spin–orbit coupling, the gap in r²SCAN of a compound of Pb, Bi or Po can be far wider than the real one, as it is in PbTe and Bi₂Te₃.", "With spin–orbit coupling a gap in r²SCAN is usually too narrow, so it needn't be nearer the real one than the gap without."], "values": {"mean_charges_e": {"Tl": 0.92, "Bi": 2.27, "F": -0.77}, "mean_basin_volumes_Å3": {"Tl": 27.4, "Bi": 16.7, "F": 13.4}}, "structure": {"cell": {"a": 9.178, "c": 6.382}, "sites": [["Tl", "2a", 0, 0, 0], ["Bi", "8g", 0.0513, 0.3023, 0.5053], ["F", "2c", 0, 0.5, 0.25], ["F", "8g", 0.0616, 0.3591, 0.8917], ["F", "8g", 0.0896, 0.8555, 0.6619], ["F", "8g", 0.1187, 0.7599, 0.2797]], "relaxed_in": "r²SCAN", "starting_structure": "a guess, made by putting other elements into another crystal's structure, and relaxing or resizing it with learned potentials"}, "ground_state": {"method": "r²SCAN", "program": "our DFT code", "energy_above_hull_meV_per_atom": 0, "magnetic_order": "none"}, "run_times": {"this_property": ["Our DFT code, r²SCAN single point with Bader charges (18 atoms, 160 k-points): 53 s on 4 vCPUs (Intel Xeon)."]}}